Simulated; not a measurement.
{"formula": "Cs3KH4", "space_group": "Cmmm", "property": "Bader charges", "method": {"name": "r²SCAN+rVV10, with Bader's analysis of the density", "program": "our DFT code", "known_error": "In our tests on over 100 crystals, our DFT code's and VASP's mean charges of an element differed by 0.01 e in the median, and by about 0.3 e at most, in perchlorates, where our DFT code's match a calculation with all the electrons."}, "notes": ["A Bader charge is not an oxidation state: in a salt it's usually smaller, and in an alloy it also counts how the atoms share the space.", "Our own script averages the atoms' charges, and gives any maximum of the density on a bond between two like atoms of a non-metal or metalloid to those atoms.", "The remaining notes are on the crystal's structure and ground state.", "The gap in r²SCAN+rVV10 is typically 20 to 30% too narrow, by our tests."], "values": {"mean_charges_e": {"Cs": 0.75, "K": 0.8, "H": -0.77}, "mean_basin_volumes_Å3": {"Cs": 41.4, "K": 25.7, "H": 20.3}}, "structure": {"cell": {"a": 8.731, "b": 12.285, "c": 4.314}, "sites": [["Cs", "2a", 0, 0, 0], ["Cs", "4f", 0.25, 0.25, 0.5], ["K", "2b", 0.5, 0, 0], ["H", "4h", 0.268, 0, 0.5], ["H", "4i", 0, 0.2603, 0]], "relaxed_in": "r²SCAN+rVV10", "starting_structure": "a calculated one from the Alexandria database"}, "ground_state": {"method": "r²SCAN+rVV10", "program": "our DFT code", "energy_above_hull_meV_per_atom": 22, "magnetic_order": "none"}, "run_times": {"this_property": ["Our DFT code, r²SCAN+rVV10 single point with Bader charges (8 atoms, 180 k-points): 21 s on 4 vCPUs (Intel Xeon)."]}}